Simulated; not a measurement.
{"formula": "Li2YAcTe4", "space_group": "P2/m", "property": "electric field gradients and quadrupole couplings", "method": {"name": "r²SCAN+rVV10", "program": "dft", "known_error": "In our tests on 74 crystals, 83 quadrupole couplings of various elements lay typically 10% from the measured ones, and within 25% four times in five, though small ones can be far off."}, "notes": ["The gradients are for atoms at rest. Vzz is the tensor's principal value of largest size. A coupling is the size of eQVzz/h, for the isotope's tabulated quadrupole moment Q (Stone, IAEA, INDC(NDS)-0833, 2021). A site's number counts its element's sites in the structure's order.", "Spin–orbit coupling is left out, which can move the gradients at and beside Te. In our tests it moved some heavy elements' by next to nothing, and Bi's in Bi₂Se₃ by over half.", "We haven't compared a gradient at Ac with measurement, so the known error doesn't cover it.", "The remaining notes are on the crystal's structure and ground state.", "The gap in r²SCAN+rVV10 is typically 20 to 30% too narrow, by our tests.", "With spin–orbit coupling a gap in r²SCAN+rVV10 is usually too narrow, so it needn't be nearer the real one than the gap without."], "caution": "Some of these results are doubtful; see the notes after them.", "structure": {"cell": {"a": 7.536, "b": 4.493, "c": 7.816, "beta": 110.1}, "sites": [["Li", "1a", 0, 0, 0], ["Li", "1f", 0, 0.5, 0.5], ["Y", "1e", 0.5, 0.5, 0], ["Ac", "1g", 0.5, 0, 0.5], ["Te", "2m", 0.2423, 0, 0.7635], ["Te", "2n", 0.2332, 0.5, 0.2266]], "relaxed_in": "r²SCAN+rVV10", "starting_structure": "a calculated one from the Alexandria database"}, "values": {"sites": {"Li1": {"Vzz_1e21_V_per_m2": 0.01, "asymmetry": 0.08, "Vzz_axis": "at 64° to its shortest bond (to Te)", "isotope": "7Li", "quadrupole_coupling_size_MHz": 0.0098, "highest_NQR_line_MHz": 0.0049}, "Li2": {"Vzz_1e21_V_per_m2": 0.016, "asymmetry": 0.01, "Vzz_axis": "along a", "isotope": "7Li", "quadrupole_coupling_size_MHz": 0.015, "highest_NQR_line_MHz": 0.008}, "Y": {"Vzz_1e21_V_per_m2": -0.98, "asymmetry": 0.51}, "Ac": {"Vzz_1e21_V_per_m2": -3.78, "asymmetry": 0.86}, "Te1": {"Vzz_1e21_V_per_m2": -7.49, "asymmetry": 0.45}, "Te2": {"Vzz_1e21_V_per_m2": 7.08, "asymmetry": 0.37}}}, "ground_state": {"method": "r²SCAN+rVV10", "program": "dft", "energy_above_hull_meV_per_atom": 48, "magnetic_order": "none"}, "notes_on_the_results": {"notes": ["Where the asymmetry is near 1, Vzz's sign and axis say little."]}, "run_times": {"this_property": ["r²SCAN+rVV10 single point with electric field gradients (8 atoms, 150 k-points): 34 s on 4 vCPUs (Intel Xeon)."]}}